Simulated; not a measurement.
{"formula": "Cu3Al", "space_group": "Pmmn", "property": "dilute substitutional solute", "of": {"solute": "P"}, "method": {"name": "r²SCAN supercell, relaxed in a fixed cell and corrected for its strain", "program": "dft", "known_error": "In pure non-magnetic metals, plain r²SCAN missed 22 measured heats of solution by 0.13 eV on average and up to 0.5, 32 changes of volume by 0.6 Å³ and up to 3.8, with transition metals' the worst, and 18 bindings with a vacancy by 0.07 eV and up to 0.2, and all three heats at saturation were 0.3 to 0.7 eV too high; no compound was checked."}, "notes": ["One atom of P took the place of one of Al or Cu in a supercell of 64 atoms that repeats every 9.8 Å, and the atoms were relaxed in the fixed cell. Each of three unlike sites was calculated.", "An element's sites are numbered in the order in which the structure lists them."], "values": {"replaces": "Al", "heat_of_solution_from_its_element_eV": 0.33, "chemical_potential_of_the_replaced_atom_for_that_heat_from_its_element_eV": -0.69, "heat_of_solution_at_saturation_eV": 1.14, "change_of_volume_Å3_per_solute_atom": -0.7}, "structure": {"origin_choice": 2, "cell": {"a": 4.189, "b": 5.119, "c": 4.492}, "sites": [["Cu", "2a", 0.25, 0.25, 0.1661], ["Cu", "4e", 0.25, 0.0009, 0.6627], ["Al", "2b", 0.25, 0.75, 0.1632]], "relaxed_in": "r²SCAN", "starting_structure": "a calculated one from the Materials Project"}, "ground_state": {"method": "r²SCAN", "program": "dft", "energy_above_hull_meV_per_atom": 0, "magnetic_order": "none"}, "notes_on_the_results": {"notes": ["Its heat of solution on Al is 0.33 eV, counted from black P (space group Cmce; measured enthalpies usually start from red P or else from white P, which lies higher). That is for the growth of the host that favours the solute most, with a chemical potential, counted from the element at 0 K, of −0.69 eV for Al, in equilibrium with solid Cu₁₀Al₃ (structure by analogy). The heat would be 0.53 eV on Cu2 and 0.62 eV on Cu1, in the growth that favours each. So those differences needn't be site preferences. The P prefers the site of Al to that of Cu2 by 0.23 eV where the host is grown poorest in Al, and the site of Al to that of Cu2 by 0.10 eV where it is poorest in Cu. At saturation the heat on Al is 1.14 eV, with chemical potentials, counted from the elements at 0 K, of −0.80 eV for P and −0.69 eV for Al, in equilibrium with solid Cu₁₀Al₃ (structure by analogy) and solid AlP from the Materials Project. That heat depends on how stable solid Cu₁₀Al₃ really is, for which only a predicted structure was used. The higher the heat at saturation, the less dissolves.", "With the P on Al, relaxing moves the nearest atoms: 12 Cu by 0.01 Å inwards. The P ends 0.02 Å off the site, and as nearest neighbours has 12 Cu at 2.54 to 2.60 Å. By the cell's stress and the host's bulk modulus, each atom of P would shrink the crystal by 0.7 Å³, or 6% of a mean atom's volume. This state has no moments, and no run started with one on the solute.", "On Cu2 the P would change the volume by +2.3 Å³, and has 8 Cu at 2.49 to 2.61 Å and 4 Al at 2.64 to 2.73 Å. On Cu1 it would change the volume by +2.6 Å³, and has 8 Cu at 2.47 to 2.70 Å and 4 Al at 2.62 to 2.70 Å.", "No site between the atoms was calculated. Each cell was relaxed again after the P had been pushed 0.3 Å off its place, so that no symmetry could hold it. That gained no more than 0.02 eV. A lower form may still have been missed. Zero-point motion and the entropy of vibrations are left out."]}, "run_times": {"this_property": ["Choice of a supercell: 3 s on 16 vCPUs (AMD EPYC).", "r²SCAN single point (8 atoms, 1,728 k-points): 33 s on 4 vCPUs (Intel Xeon 6975P-C).", "r²SCAN single point, 8 runs: from 13 s (8 atoms, 1,728 k-points) to 5.0 min (64 atoms, 6×6×6 k-mesh) on 16 vCPUs (AMD EPYC), summing to 18 min.", "r²SCAN relaxation in a fixed cell, 9 runs (64 atoms, 3×3×3 k-mesh): from 58 s (4 steps) to 2.2 min (5 steps) on 16 vCPUs, summing to 13 min.", "Together these used 8.5 vCPU-hours.", "Its runs, timed or not, include those on the perfect crystal, but not any shared ones behind its elements' energies and its competing phases."]}}